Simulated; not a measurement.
{"formula": "Sr2NiPdN", "space_group": "P4/mmm", "property": "plasma frequency and Fermi velocity", "method": {"name": "r²SCAN", "program": "The DFT code and BoltzTraP2 26.3.1", "known_error": "In our tests on 28 metals, its plasma frequencies missed the measured ones by 13% in the median and were mostly too high, most of all in the magnets Fe and FeSn, at 1.7 and 2.6 times the measured."}, "notes": ["BoltzTraP2 interpolated the bands from 195 irreducible k-points. The sums over the Fermi surface are at 300 K, without spin–orbit coupling. The plasma frequency is Drude's, unscreened. All electrons are taken to have one mean free path λ, which isn't calculated. Correlations that make electrons heavier are left out."], "caution": "Some of these results are doubtful; see the notes after them.", "values": {"plasma_frequency_eV": 3.18, "rms_fermi_velocity_1e5_m_per_s": 4.62, "resistivity_times_mean_free_path_1e-16_ohm_m2": 23.3, "lowest_plasma_frequency_eV": 1.38, "highest_plasma_frequency_eV": 5.15, "resistivity_times_mean_free_path_along_best_axis_1e-16_ohm_m2": 9.15, "resistivity_times_mean_free_path_along_worst_axis_1e-16_ohm_m2": 104}, "structure": {"cell": {"a": 5.349, "c": 3.537}, "sites": [["Sr", "2e", 0, 0.5, 0.5], ["Ni", "1a", 0, 0, 0], ["Pd", "1c", 0.5, 0.5, 0], ["N", "1b", 0, 0, 0.5]], "relaxed_in": "r²SCAN", "starting_structure": "a calculated one from the Alexandria database"}, "ground_state": {"method": "r²SCAN", "program": "dft", "energy_above_hull_meV_per_atom": 51, "magnetic_order": "none"}, "notes_on_the_results": {"notes": ["The plasma frequency is 1.38 eV in the ab plane and 5.15 along c, with a root mean square of 3.18. On their own k-mesh, these sums have 0.37 states per eV and atom at the Fermi level.", "The resistivity times λ is 104 × 10⁻¹⁶ Ω m² in the ab plane and 9.15 along c, with a harmonic mean of 23.3.", "Its free electrons move almost only along one direction. Such a metal often opens a gap by a Peierls distortion, which needs a larger cell or less symmetry than the relaxation allows."]}, "run_times": {"this_property": ["r²SCAN single point with band energies, 3 runs (5 atoms, 432 k-points): from 9 s (bands at 80 k-points) to 17 s (bands at 320 k-points) on 4 vCPUs (AMD EPYC), summing to 41 s.", "BoltzTraP2, band interpolation and Boltzmann transport, 2 runs (5 atoms, 5 bands): 5 s (80 irreducible k-points) and 5 s (195 irreducible k-points) on 4 vCPUs (AMD EPYC).", "Together these used 3.4 vCPU-minutes."]}}